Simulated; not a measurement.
{"formula": "MgAg2Ga8", "space_group": "C2/m", "property": "Bader charges", "method": {"name": "r²SCAN, with Bader's analysis of the density", "program": "our DFT code", "known_error": "In our tests on over 100 crystals, our DFT code's and VASP's mean charges of an element differed by 0.01 e in the median, and by about 0.3 e at most, in perchlorates, where our DFT code's match a calculation with all the electrons."}, "notes": ["Sites are numbered by element in the order of the structure's list, and are given only where an element's atoms differ by 0.05 e or more.", "A Bader charge is not an oxidation state: in a salt it's usually smaller, and in an alloy it also counts how the atoms share the space.", "Our own script averages the atoms' charges, and gives any maximum of the density on a bond between two like atoms of a non-metal or metalloid to those atoms.", "Electrons between the atoms, as in an electride, count as an atom's unless the density has a maximum there."], "structure": {"cell": {"a": 11.251, "b": 8.346, "c": 4.66, "beta": 100.79}, "sites": [["Mg", "2a", 0, 0, 0], ["Ag", "4i", 0.1327, 0, 0.5711], ["Ga", "4i", 0.2536, 0, 0.1288], ["Ga", "4i", 0.3748, 0, 0.6832], ["Ga", "8j", 0.065, 0.2952, 0.7771]], "relaxed_in": "r²SCAN", "starting_structure": "a calculated one from the Alexandria database"}, "values": {"mean_charges_e": {"Mg": 1.57, "Ag": -0.54, "Ga": -0.06}, "charges_of_unlike_sites_e": {"Ga1": -0.11, "Ga2": 0.12, "Ga3": -0.13}, "mean_basin_volumes_Å3": {"Mg": 5.9, "Ag": 23.5, "Ga": 20.3}}, "ground_state": {"method": "r²SCAN", "program": "our DFT code", "energy_above_hull_meV_per_atom": 122, "magnetic_order": "none"}, "run_times": {"this_property": ["Our DFT code, r²SCAN single point with Bader charges (11 atoms, 432 k-points): 22 s on 16 vCPUs (Intel Xeon)."]}}